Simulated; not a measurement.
{"formula": "CaIr3Sn2", "space_group": "P6/mmm", "property": "Mössbauer parameters", "of": {"nucleus": "119Sn"}, "method": {"name": "r²SCAN", "program": "dft", "known_error": "In our tests its isomer shifts missed 27 measured ones by 0.12 mm/s on average, and its splittings were typically a quarter off, and too large for tin(II)."}, "notes": ["The parameters are for atoms at rest. Velocities are for the γ ray of 23.87 keV. The splitting has the sign of eQVzz, for the excited level's tabulated quadrupole moment Q of −132 mb (Stone, IAEA, INDC(NDS)-0833, 2021).", "The isomer shift is against CaSnO₃ or SnO₂, from the density at the nucleus by a straight line that is fitted to the measured shifts of 27 sites. How well it ranks similar crystals hasn't been tested.", "Spin–orbit coupling is left out, which can move the gradients at and beside Ir and Sn. In our tests it moved some heavy elements' by next to nothing, and Bi's in Bi₂Se₃ by over half."], "structure": {"cell": {"a": 5.769, "c": 4.117}, "sites": [["Ca", "1a", 0, 0, 0], ["Ir", "3g", 0.5, 0, 0.5], ["Sn", "2c", "1/3", "2/3", 0]], "relaxed_in": "r²SCAN", "starting_structure": "a calculated one from the Alexandria database"}, "values": {"sites": {"Sn": {"isomer_shift_mm_per_s": 1.42, "quadrupole_splitting_mm_per_s": 1.24, "Vzz_1e21_V_per_m2": -15.0, "asymmetry": 0, "Vzz_axis": "along c"}}}, "ground_state": {"method": "r²SCAN", "program": "dft", "energy_above_hull_meV_per_atom": 141, "magnetic_order": "none"}, "notes_on_the_results": {"notes": ["By Löwdin's projections, Sn's valence shell holds 1.32 s and 2.83 p electrons, of which the p orbital along the axis of Vzz holds 1.01 electrons, and the two across it 0.91 each on average. These counts move charge from anions to cations, so they compare only between sites with like neighbours, and to about 0.03 electron. In our tests an imbalance of under 0.2 electron followed the gradient poorly. In a few test crystals an s electron was worth about +3.6 mm/s of shift, and a p electron −0.4."]}, "run_times": {"this_property": ["r²SCAN single point with electric field gradients, 2 runs (6 atoms): 25 s (1,936 k-points) and 50 s (3,920 k-points) on 4 vCPUs (Intel Xeon).", "r²SCAN single point (6 atoms, 972 k-points): 21 s on 4 vCPUs (Intel Xeon).", "Together these used 6.4 vCPU-minutes."]}}